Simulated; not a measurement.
{"formula": "AuRhS2", "space_group": "R-3m", "property": "Seebeck coefficient against doping and temperature", "of": {"carriers": "holes"}, "method": {"name": "Boltzmann equation at a constant relaxation time, on r²SCAN's bands with spin–orbit coupling", "program": "The DFT code and BoltzTraP2 26.3.1", "known_error": "In our tests on 18 doped crystals with gaps under 1 eV in r²SCAN, it missed 76 measured coefficients by 24 μV/K in the median, and nine in ten by under 100."}, "notes": ["BoltzTraP2 interpolated the bands from 522 k-points that symmetry leaves distinct, and misses further points near the edges by about 1 meV.", "Each mass is that of one parabolic band with as many holes and the same conductivity or Seebeck coefficient. Those are of the holes alone, and count the undoped crystal's own among them.", "The values without an axis are for grains of all orientations side by side.", "While one sign of carrier conducts, the coefficient depends on how the relaxation time changes with energy, and not on its length. The second set of values has scattering in proportion to the density of states, which in doped crystals missed measurements by more, nearly always falling short, and sometimes had the wrong sign.", "Doping only moves the Fermi level in the static crystal's bands, which is crude at 10²¹ per cm³. Phonon drag and polarons are left out, and whether the crystal can be so doped or so heated isn't calculated."], "caution": "Some of these results are doubtful; see the notes after them.", "structure": {"cell": {"a": 3.548, "c": 20.897}, "sites": [["Au", "3a", 0, 0, 0], ["Rh", "3b", 0, 0, 0.5], ["S", "6c", 0, 0, 0.1099]], "relaxed_in": "r²SCAN", "starting_structure": "a calculated one from the Open Quantum Materials Database"}, "values": {"net_doping_per_cm3": [1e+18, 1e+19, 1e+20, 1e+21], "seebeck_coefficient_microvolt_per_K": {"300 K": [690, 491, 292, 94], "600 K": [730, 549, 351, 155], "900 K": [-142, 488, 391, 197]}, "seebeck_coefficient_with_scattering_by_density_of_states_microvolt_per_K": {"300 K": [694, 495, 296, 92], "600 K": [664, 536, 337, 131], "900 K": [-412, 278, 357, 158]}, "seebeck_coefficient_by_axis_microvolt_per_K": {"a": {"300 K": [694, 495, 296, 101], "600 K": [732, 558, 360, 164], "900 K": [-217, 474, 404, 212]}, "c": {"300 K": [687, 488, 289, 89], "600 K": [728, 543, 345, 148], "900 K": [-65, 499, 381, 186]}}, "conductivity_over_relaxation_time_1e18_per_ohm_m_s": {"300 K": [0.02, 0.21, 2.1, 22], "600 K": [0.022, 0.22, 2.2, 23], "900 K": [0.13, 0.24, 2.2, 22]}, "conductivity_over_relaxation_time_by_axis_1e18_per_ohm_m_s": {"a": {"300 K": [0.012, 0.12, 1.2, 14], "600 K": [0.014, 0.13, 1.3, 14], "900 K": [0.099, 0.16, 1.4, 15]}, "c": {"300 K": [0.038, 0.38, 3.8, 40], "600 K": [0.039, 0.39, 3.9, 39], "900 K": [0.19, 0.41, 3.8, 37]}}, "undoped_seebeck_coefficient_microvolt_per_K": {"600 K": -428, "900 K": -292}, "undoped_seebeck_coefficient_with_scattering_by_density_of_states_microvolt_per_K": {"600 K": -693, "900 K": -464}, "undoped_seebeck_coefficient_by_axis_microvolt_per_K": {"a": {"600 K": -520, "900 K": -351}, "c": {"600 K": -331, "900 K": -227}}, "undoped_conductivity_over_relaxation_time_1e18_per_ohm_m_s": {"600 K": 0.0051, "900 K": 0.15}, "undoped_conductivity_over_relaxation_time_by_axis_1e18_per_ohm_m_s": {"a": {"600 K": 0.0039, "900 K": 0.11}, "c": {"600 K": 0.0074, "900 K": 0.21}}, "undoped_carriers_of_each_sign_per_cm3": {"600 K": 5.5e+16, "900 K": 1.6e+18}, "fermi_level_below_the_valence_band_top_eV": {"300 K": [-0.15, -0.09, -0.03, 0.07], "600 K": [-0.34, -0.22, -0.1, 0.06], "900 K": [-0.48, -0.37, -0.19, 0.02]}, "conductivity_mass_in_electron_masses": {"300 K": [1.4, 1.4, 1.4, 1.3], "600 K": [1.3, 1.3, 1.3, 1.2], "900 K": [1.3, 1.3, 1.3, 1.3]}, "seebeck_mass_in_electron_masses": {"300 K": [4.6, 4.6, 4.4, 3.4], "600 K": [3.6, 3.6, 3.5, 3.2], "900 K": [3.3, 3.3, 3.3, 3.1]}, "highest_power_factor_over_relaxation_time_1e10_W_per_m_K2_s": {"300 K": 25, "600 K": 54, "900 K": 87}, "doping_at_that_power_factor_per_cm3": {"300 K": 4e+20, "600 K": 1e+21, "900 K": 1e+21}, "seebeck_coefficient_at_that_power_factor_microvolt_per_K": {"300 K": 168, "600 K": 155, "900 K": 197}, "gap_of_these_bands_eV": 0.89}, "ground_state": {"method": "r²SCAN", "program": "dft", "energy_above_hull_meV_per_atom": 0, "magnetic_order": "none"}, "notes_on_the_results": {"notes": ["The undoped crystal's own electrons and holes change the coefficient by 10 μV/K or more up to 10¹⁸ per cm³ at 600 K and up to 10¹⁹ at 900 K, and the second set's often at heavier doping and lower temperature too. Those values, of which some even have their sign reversed, hang on the gap, and on giving electrons and holes the same relaxation time. r²SCAN usually makes a gap too narrow. HSE06 gives these bands a gap of 1.53 eV.", "The bands have a gap of 0.89 eV, against a gap of 0.92 eV without spin–orbit coupling.", "Within 0.3 eV of their top, the valence bands have maxima at a point near k = (0.11, 0, 1.48) (one valley) and at a point near k = (0.13, 0, 1.48) (one valley, 0.20 eV lower). Here k is in the reciprocal axes of the conventional cell. Valleys with a barrier of under 15 meV between them count as one.", "The undoped values hang on the gap, and the coefficient above all on the assumption that electrons and holes have the same relaxation time. At 600 K they hold only for a perfect crystal, since a real one's defects can outnumber so few carriers. At 300 K the gap is too wide for the sums to give them.", "The highest power factor is sought among the dopings of 10¹⁷ to 10²¹ per cm³ that give the coefficient the carriers' own sign, and leave the Fermi level within 0.5 eV of the gap. At 600 and 900 K it is still rising at one of those limits.", "The remaining notes are on the crystal's structure and ground state.", "At its size, the gap in r²SCAN is typically 20 to 40% too narrow, by our tests, and can be under half the real one."]}, "run_times": {"this_property": ["r²SCAN+SOC single point with band energies (4 atoms, 196 k-points, bands at 66 k-points): 11 s on 4 vCPUs (Intel Xeon).", "r²SCAN+SOC single point with band energies, 2 runs (4 atoms, 196 k-points): 9 s (bands at 237 k-points) and 10 s (bands at 259 k-points) on 16 vCPUs (AMD EPYC).", "BoltzTraP2, band interpolation and Boltzmann transport (4 atoms, 5 bands, 522 irreducible k-points): 9 s on 4 vCPUs (AMD EPYC).", "BoltzTraP2, band interpolation and search for valleys (4 atoms, 5 bands, 522 irreducible k-points): 6 s on 4 vCPUs (AMD EPYC).", "Together these used 6.8 vCPU-minutes."]}}